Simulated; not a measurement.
{"formula": "AgFeO2", "space_group": "P6_3/mmc", "property": "electronic permittivity and Born charges", "method": {"name": "HSE06 perturbation theory, with the ions held, on the structure from r²SCAN+U (U = 2.5 eV on Fe), in its magnetic order and averaged over that order's domains", "program": "dft", "known_error": "In our tests of HSE06 on 15 magnetic insulators, beside four in which it gave no value or didn't finish, the electronic permittivity was typically 6% from the measured one, and no crystal's mean error was much over 10%, except in two compounds of Eu, whose values were 20 and 51% too high."}, "notes": ["The indices and the reflectance, at normal incidence, hold well below the gap and above the vibrations, and the polarisability is by Clausius and Mossotti's relation. A single permittivity is a mean over directions, and the single index and the reflectance follow from the mean electronic permittivity. The principal indices are listed lowest first, and the birefringence is their spread.", "Tensors have x along a and y in the plane of a and b, and a Born tensor is that of the atom at its site's listed position, with a row for each direction of the field.", "The structure's stability wasn't tested in HSE06.", "The remaining notes are on the crystal's structure and ground state.", "In our tests on oxides, the gap in r²SCAN with a U missed measured ones by 0.5 eV on average, and was about as often too wide as too narrow.", "r²SCAN+U can choose the wrong magnetic order, or give one to a crystal that really has none."], "caution": "The crystal's structure or ground state is in some doubt; see the notes after the results.", "structure": {"cell": {"a": 3.043, "c": 12.448}, "sites": [["Ag", "2c", "1/3", "2/3", 0.25], ["Fe", "2a", 0, 0, 0], ["O", "4f", "1/3", "2/3", 0.0823]], "relaxed_in": "r²SCAN+U (U = 2.5 eV on Fe)", "starting_structure": "a calculated one from the Materials Project"}, "values": {"electronic_permittivity": 6.12, "refractive_index": 2.47, "principal_refractive_indices": [2.385, 2.518, 2.518], "birefringence": 0.132, "reflectance_below_the_gap": 0.18, "electronic_polarisability_Å3_per_formula_unit": 7.52, "electronic_permittivity_tensor": [[6.34, 0, 0], [0, 6.34, 0], [0, 0, 5.69]], "born_charges_e": [{"site": "Ag", "mean": 1.11, "tensor": [[0.68, 0, 0], [0, 0.68, 0], [0, 0, 1.96]]}, {"site": "Fe", "mean": 3.71, "tensor": [[4.24, 0, 0], [0, 4.24, 0], [0, 0, 2.65]]}, {"site": "O", "mean": -2.41, "tensor": [[-2.46, 0, 0], [0, -2.46, 0], [0, 0, -2.31]]}]}, "ground_state": {"method": "r²SCAN+U", "program": "dft", "energy_above_hull_meV_per_atom": 0, "magnetic_order": "antiferromagnetic"}, "notes_on_the_results": {"notes": ["The remaining notes are on the crystal's structure and ground state.", "In its magnetic order, a distortion strains the crystal by up to 0.2%, which is averaged out in the structure that is given."]}, "run_times": {"this_property": ["HSE06 single point (32 atoms, 12 k-points, spin-polarised): 89 s on 16 vCPUs (AMD EPYC).", "HSE06 DFPT permittivity and Born charges with their ground state (32 atoms, 12 k-points, further k-points of its own for the field's response, spin-polarised): 25 min on 32 vCPUs (AMD EPYC).", "Together these used 14 vCPU-hours."]}}